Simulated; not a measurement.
{"formula": "C5H6BiCl4N", "space_group": "Cc", "property": "band gap", "method": {"name": "HSE06, without phonons or spin–orbit coupling, but for the values that name the coupling", "program": "dft", "known_error": "In our tests on 56 compounds of Tl, Pb or Bi, HSE06 without spin–orbit coupling missed the measured gap by 0.5 eV on average, and was usually too wide."}, "notes": ["The change that spin–orbit coupling makes to the gap is from HSE06 made self-consistent with it.", "In our tests on 16 gaps under 4 eV, HSE06 with the coupling was 0.2 eV narrower than measured on average, and it can be 1 eV narrower in an ionic crystal.", "Coordinates of k are in the reciprocal axes of the conventional cell."], "structure": {"cell": {"a": 12.551, "b": 13.018, "c": 7.13, "beta": 118.15}, "sites": [["N", "4a", 0.0232, 0.1662, 0.001], ["H", "4a", 0.062, 0.2362, 0.0077], ["H", "4a", 0.0898, 0.0829, 0.5381], ["H", "4a", 0.1803, 0.0917, 0.0552], ["H", "4a", 0.2606, 0.4292, 0.4264], ["H", "4a", 0.3658, 0.2614, 0.4535], ["H", "4a", 0.3745, 0.4076, 0.9662], ["Bi", "4a", 0.4702, 0.0855, 0.9918], ["C", "4a", 0.037, 0.014, 0.5176], ["C", "4a", 0.0887, 0.0808, 0.028], ["C", "4a", 0.353, 0.4283, 0.454], ["C", "4a", 0.4085, 0.3352, 0.4675], ["C", "4a", 0.4174, 0.4814, 0.9776], ["Cl", "4a", 0.1032, 0.4098, 0.9302], ["Cl", "4a", 0.1093, 0.2832, 0.4515], ["Cl", "4a", 0.3275, 0.0729, 0.56], ["Cl", "4a", 0.3263, 0.2183, 0.0091]], "relaxed_in": "r²SCAN+rVV10", "starting_structure": "a measured one from the Crystallography Open Database"}, "values": {"band_gap_eV": 4.02, "gap_type": "direct", "valence_top_at": "zone-boundary point k = (0, 1, 0)", "conduction_bottom_at": "zone-boundary point k = (0, 1, 0)", "least_direct_gap_eV": 4.02, "band_gap_with_spin_orbit_eV": 3.56, "least_direct_gap_with_spin_orbit_eV": 3.56}, "ground_state": {"method": "r²SCAN+rVV10", "program": "dft", "energy_above_hull_meV_per_atom": 129, "band_gap_eV": 3.25, "band_gap_with_spin_orbit_eV": 2.99, "magnetic_order": "none"}, "notes_on_the_results": {"notes": ["The conduction bands are as low at Γ, to within 0.01 eV."]}, "run_times": {"this_property": ["HSE06 single point with band energies, 2 runs (34 atoms, 12 k-points, bands at 1 k-point): 73 to 84 s each on 16 vCPUs (AMD EPYC).", "HSE06+SOC single point with band energies (34 atoms, 12 k-points, bands at 1 k-point): 13 min on 32 vCPUs (AMD EPYC).", "Together these used 7.8 vCPU-hours."]}}